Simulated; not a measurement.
{"formula": "Cd2Br3Cl", "space_group": "Pm", "property": "one free layer's structure and bands, and the energy to peel it off the crystal", "method": {"name": "r²SCAN+rVV10, with HSE06 for the gap that is marked so", "program": "dft", "known_error": "In our tests its exfoliation energies lay within the wide scatter of measurements for three crystals and 35% under the one measurement for a fourth, the gaps of 11 monolayers were on average a fifth narrower than tunnelling spectra give on a substrate (which itself narrows them), and the ionisation energies of three dichalcogenides were within 0.15 eV of the usual values on a substrate, so that with the narrow gaps their affinities came out 0.4 to 0.6 eV too large, while wide-gap BN's ionisation energy was 1.5 eV too small. Those tests were all without HSE06."}, "notes": ["The layer is polar, so its ionisation energies and affinities are for its lower face and then its upper one, by the heights in its structure.", "The layer's values leave out spin–orbit coupling.", "The shortest contact between the crystal's layers is Br–Br.", "The layer was relaxed with about 14 Å of vacuum between its images, keeping its symmetry, and wasn't tested for distortions or unstable vibrations. Its cell is converged to about 0.3% by its stress, with any steps made between relaxations in fixed cells.", "The space group and the ground state are the bulk crystal's, as are the sizes of the errors in the later notes, though their warnings about the method hold for the layer too.", "The remaining notes are on the crystal's structure and ground state.", "The gap of a halide in r²SCAN+rVV10 is typically 25 to 35% too narrow, by our tests."], "caution": "Some of these results are doubtful; see the notes after them.", "values": {"exfoliation_energy_meV_per_Å2": 12.0, "exfoliation_energy_meV_per_atom": 54, "layer_band_gap_eV": 4.01, "layer_gap_is_direct": true, "layer_valence_top_at": "Γ", "layer_conduction_bottom_at": "Γ", "layer_band_gap_hse06_eV": 4.62, "layer_ionisation_energy_eV": [7.65, 7.6], "layer_electron_affinity_eV": [3.63, 3.59], "layer_step_in_vacuum_level_eV": 0.05, "layer_magnetic_order": "none", "layer_thickness_between_outermost_nuclei_Å": 3.18, "layer_strain_when_freed_percent": -0.2, "layer_spacing_in_the_crystal_Å": 6.21, "shortest_contact_between_layers_Å": 3.81}, "structure": {"free_layer": {"layer_group_in_its_standard_setting": "pm11", "cell": {"a": 3.94, "b": 6.814, "gamma": 90.0}, "columns": ["element", "x", "y", "height_Å"], "atoms": [["Cd", 0.0, 0.0831, -0.001], ["Cd", 0.5, 0.5853, -0.001], ["Br", 0.0, 0.417, -1.589], ["Br", 0.5, 0.2513, 1.585], ["Br", 0.0, 0.7504, 1.589], ["Cl", 0.5, 0.9179, -1.396]], "relaxed_in": "r²SCAN+rVV10"}, "bulk_crystal": {"cell": {"a": 6.824, "b": 3.946, "c": 6.606, "beta": 110.02}, "sites": [["Cd", "1a", 0, 0, 0], ["Cd", "1b", 0.4959, 0.5, 0.9986], ["Br", "1a", 0.247, 0, 0.7434], ["Br", "1a", 0.7487, 0, 0.2522], ["Br", "1b", 0.7468, 0.5, 0.7459], ["Cl", "1b", 0.2395, 0.5, 0.2255]], "relaxed_in": "r²SCAN+rVV10", "starting_structure": "a calculated one from the Open Quantum Materials Database"}}, "ground_state": {"method": "r²SCAN+rVV10", "program": "dft", "energy_above_hull_meV_per_atom": 3, "magnetic_order": "none"}, "notes_on_the_results": {"notes": ["Where the edges lie is less sure than the gap, since other valleys may come close.", "In HSE06, by the DFT code, at the same positions and without spin–orbit coupling or a dipole correction, the layer's gap is 4.62 eV, direct or nearly so. The crystal's gap in HSE06 is 4.09 eV."]}, "run_times": {"this_property": ["r²SCAN+rVV10 single point, 9 runs (6 atoms): from 7 s to 18 s (both of those: 120 k-points) on 4 vCPUs, summing to 85 s.", "r²SCAN+rVV10 relaxation in a fixed cell, 4 runs (6 atoms, 24 k-points, cell with vacuum, 4 steps): 11 to 14 s each on 4 vCPUs (AMD EPYC), summing to 47 s.", "r²SCAN+rVV10 single point with band energies (6 atoms, 24 k-points, bands at 53 k-points, cell with vacuum): 14 s on 16 vCPUs (Intel Xeon).", "r²SCAN+rVV10 single point with band energies (6 atoms, 24 k-points, bands at 30 k-points, cell with vacuum): 15 s on 4 vCPUs (AMD EPYC).", "HSE06 single point with band energies, 2 runs (6 atoms): 14 s (45 k-points, bands at 3 k-points) and 19 s (15 k-points, bands at 6 k-points, cell with vacuum) on 16 vCPUs (Intel Xeon).", "Together these used 22 vCPU-minutes."]}}